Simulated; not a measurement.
{"formula": "Cs2Y2Te3Se", "space_group": "P3m1", "property": "band gap", "method": {"name": "HSE06, without phonons or spin–orbit coupling, but for the values that name the coupling", "program": "dft", "known_error": "In our tests on 150 semiconductors to which it gave 1 to 4 eV, HSE06 missed the measured gap by 0.3 eV on average, and was up to about 1 eV too narrow in ionic ones."}, "notes": ["The change that spin–orbit coupling makes to the gap is from HSE06 made self-consistent with it.", "In our tests on 16 gaps under 4 eV, HSE06 with the coupling was 0.2 eV narrower than measured on average, and it can be 1 eV narrower in an ionic crystal."], "values": {"band_gap_eV": 1.86, "gap_type": "indirect", "valence_top_at": "Γ", "conduction_bottom_at": "M", "least_direct_gap_eV": 2.64, "least_direct_gap_at": "Γ", "band_gap_with_spin_orbit_eV": 1.55, "least_direct_gap_with_spin_orbit_eV": 2.32}, "structure": {"cell": {"a": 4.421, "c": 17.453}, "sites": [["Cs", "1a", 0, 0, 0], ["Cs", "1b", "1/3", "2/3", 0.487], ["Y", "1c", "2/3", "1/3", 0.2298], ["Y", "1c", "2/3", "1/3", 0.7436], ["Te", "1a", 0, 0, 0.33], ["Te", "1a", 0, 0, 0.6444], ["Te", "1b", "1/3", "2/3", 0.8429], ["Se", "1b", "1/3", "2/3", 0.1466]], "relaxed_in": "r²SCAN+rVV10", "starting_structure": "a calculated one from the Open Quantum Materials Database"}, "ground_state": {"method": "r²SCAN+rVV10", "program": "dft", "energy_above_hull_meV_per_atom": 11, "band_gap_eV": 1.48, "band_gap_with_spin_orbit_eV": 1.2, "magnetic_order": "none"}, "run_times": {"this_property": ["HSE06 single point with band energies (8 atoms, 72 k-points, bands at 1 k-point): 42 s on 16 vCPUs (Intel Xeon).", "HSE06 single point (8 atoms, 16 k-points): 9 s on 16 vCPUs (AMD EPYC).", "HSE06+SOC single point (8 atoms, 16 k-points): 39 s on 16 vCPUs (AMD EPYC).", "Together these used 24 vCPU-minutes."]}}